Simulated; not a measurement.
{"formula": "VCo3", "space_group": "P6_3/mmc", "property": "relaxed structure and ground state", "method": {"name": "B3LYP", "program": "dft", "in_general": "The crystal is relaxed with density functional theory in a plane-wave PAW code, using B3LYP, a hybrid functional that was fitted to molecules, with a fifth of exact exchange, with spin. DFT starts from a learned potential's guess (PET-MAD or PET-OMat) where that lies near the starting structure, and from the starting structure too where the guess goes far. A few collinear magnetic orders are tried wherever a moment survives, and the relaxation keeps the starting symmetry unless such an order lowers it. All this is at 0 K, for perfectly ordered crystals, without zero-point energy, spin–orbit coupling, a Hubbard U or long-range dispersion forces. Here r²SCAN relaxes each crystal first and searches its magnetic orders. B3LYP then relaxes it again on a coarser k-mesh, and its energy is corrected to the usual mesh by the change that r²SCAN shows between the two. In HSE06, where we tested it, that leaves an error of about 2 meV per atom in an insulator, and up to 20 in a metal. Where both functionals give a crystal no moments and a gap of over 0.15 eV, and r²SCAN shows that the coarser mesh displaces its structure, that is corrected in the same way.", "caveats": ["The hcp Co that was compared keeps the crystal's symmetry. In our tests in HSE06, a state of its d orbitals with lower symmetry lay up to 0.11 eV per atom below that, though still above fcc Co."]}, "notes": ["B3LYP began from r²SCAN's result, and ran on a coarser k-mesh. Its energy is corrected to the usual mesh by the change that r²SCAN shows between the two, which in a metal leaves it uncertain by 5 to 20 meV per atom.", "The hcp Co that was compared keeps the crystal's symmetry. In our tests in HSE06, a state of its d orbitals with lower symmetry lay up to 0.11 eV per atom below that, though still above fcc Co."], "caution": "Some of these results are doubtful; see the notes after them.", "structure": {"cell": {"a": 5.223, "c": 12.888}, "sites": [["V", "2b", 0, 0, 0.25], ["V", "4f", "1/3", "2/3", 0.0886], ["Co", "6h", 0.5049, 0.0098, 0.25], ["Co", "12k", 0.1674, 0.3348, 0.5818]], "relaxed_in": "B3LYP", "starting_structure": "a calculated one from the Materials Project", "before_relaxation": {"space_group": "P6_3/mmc", "cell": {"a": 4.924, "c": 12.012}, "sites": [["V", "2b", 0, 0, 0.25], ["V", "4f", "1/3", "2/3", 0.089], ["Co", "6h", 0.5047, 0.0094, 0.25], ["Co", "12k", 0.1662, 0.3324, 0.5825]]}}, "values": {"volume_Å3_per_atom": 12.69, "density_g_per_cm3": 7.45, "formation_energy_eV_per_atom": -0.002, "band_gap_eV": 0.0, "magnetic_order": "ferrimagnetic", "net_spin_moment_μB_per_formula_unit": 3.59, "largest_atomic_spin_moment_μB": 2.32}, "notes_on_the_results": {"notes": ["Relaxed VCo₃: space group P6_3/mmc, 24 atoms in the primitive cell, 12.69 Å³ per atom, 7.45 g/cm³", "Neighbours: V1 has 12 Co (6 at 2.61 and 6 at 2.64 Å) [anticuboctahedron]. V2 has 12 Co (3 at 2.60, 6 at 2.61 and 3 at 2.66 Å) [cuboctahedron]. Co1 has 8 Co (2 at 2.54, 4 at 2.63 and 2 at 2.69 Å) and 4 V (2 at 2.60 and 2 at 2.61 Å) [anticuboctahedron]. Co2 has 8 Co (4 at 2.60, 2 at 2.62 and 2 at 2.63 Å) and 4 V (2 at 2.61, 1 at 2.64 and 1 at 2.66 Å) [cuboctahedron]. The shortest V–V distance is 3.66 Å.", "Formation energy: −0.002 eV per atom, from bcc V (space group Im-3m, ferromagnetic in the lowest state that our search found in B3LYP, unlike the real metal) and ferromagnetic fcc Co (space group Fm-3m; B3LYP puts this form 191 meV per atom lower than hcp Co).", "Magnetism: ferrimagnetic, with a net moment of 3.59 μB per formula unit (μ₀M = 0.823 T). Spins are parallel out to 2.54 Å, and opposed in all of the Co1–V2 pairs at 2.60 Å and in none of the Co2–Co2 pairs at 2.60 Å. The moments within atomic spheres, whose radii are about 0.4 of each atom's shortest bond and so grow with it, are V1 1.47, V2 −2.32, Co1 1.90, Co2 1.66 μB. r²SCAN gives smaller moments or none. These came from a start with parallel high spins in B3LYP, which ended 30 meV per atom below its run from r²SCAN's state, before any atom moved. Opposed spins of that size weren't tried, so they may lie lower.", "A second start, with a U on the open shells, didn't converge in at least one of the states that were compared. So a lower state may have been missed, which can lie 0.2 eV per atom below this one. The d or f electrons can settle in several states. Started with a U on them, they end 30 meV per atom lower than from the usual start, before B3LYP moves any atom, and that state is given. The U itself isn't in the result. In a magnetic alloy or element, B3LYP has several states of the d orbitals, and one of lower symmetry may lie below this one. In our tests in HSE06 one did in four of eight such metals, by 0.04 to 0.21 eV per atom.", "r²SCAN had relaxed the crystal to 10.85 Å³ per atom.", "Band gap (B3LYP): none, so it is a metal."], "on_the_method": {"caveats": ["The U itself isn't in the result. In a magnetic alloy or element, B3LYP has several states of the d orbitals, and one of lower symmetry may lie below this one. In our tests in HSE06 one did in four of eight such metals, by 0.04 to 0.21 eV per atom."]}}, "run_times": {"this_calculation": ["r²SCAN single point, 2 runs (24 atoms, 50 k-points, spin-polarised): 62 to 73 s each on 4 vCPUs (AMD EPYC).", "r²SCAN single point, 47 runs (24 atoms, spin-polarised): from 16 s to 7.9 min (both of those: 147 k-points, light settings) on 16 vCPUs, summing to 1.9 h.", "r²SCAN single point, 35 runs (spin-polarised, light settings): from 1.8 min to 27 min (both of those: 24 atoms, 147 k-points) on 32 vCPUs, summing to 3.4 h.", "r²SCAN relaxation, 3 runs (spin-polarised): from 27 s (24 atoms, 192 k-points, 5 steps) to 89 s (48 atoms, 128 k-points, 6 steps) on 16 vCPUs, summing to 2.6 min.", "r²SCAN single point, 2 runs (24 atoms): 11 s (147 k-points, light settings) and 40 s (50 k-points, spin-polarised) on 4 vCPUs.", "r²SCAN single point, 8 runs (spin-polarised): from 14 s (24 atoms, 147 k-points, light settings) to 1.9 min (48 atoms, 200 k-points) on 16 vCPUs (AMD EPYC), summing to 4.4 min.", "r²SCAN single point, with its SCF unconverged, 23 runs (spin-polarised, light settings): from 2.5 min to 20 min (both of those: 24 atoms, 147 k-points) on 16 vCPUs, summing to 2.8 h.", "B3LYP single point, 3 runs (24 atoms, 50 k-points, spin-polarised): 37 to 82 min each on 32 vCPUs (AMD EPYC), summing to 2.8 h.", "B3LYP single point, with its SCF unconverged, 2 runs (24 atoms, 50 k-points, spin-polarised): 2.0 to 2.1 min each on 32 vCPUs (AMD EPYC).", "B3LYP relaxation, 4 runs (24 atoms, 50 k-points, spin-polarised): from 6.8 min (2 steps) to 1.9 h (8 steps) on 32 vCPUs (AMD EPYC), summing to 3.3 h.", "Together these used 382 vCPU-hours."]}}